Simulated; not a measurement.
{"material": "amorphous SiO₂/largely crystalline HfO₂ with an oxide layer of 50% Lu and 50% Sr", "family": "dipole layers between amorphous silica and largely crystalline hafnia", "design": {"dopant": "Sr", "codopant": "Lu", "share": 50}, "added_cations_1e14_per_cm2": {"Lu": 3.63, "Sr": 3.63}, "method": "Learned potentials made this structure. NEP89 quenched the two films, and PET-MAD relaxed them, and then, with every mass set to 25 u, melted the middle of the stack at 5000 K, held it at 3200 K for 4.5 ps, cooled it to 1400 K in 9 ps and then to 100 K, and relaxed it. r²SCAN at 500 eV (PAW, Γ point, dipole correction) then relaxed it for up to 12 steps, towards 0.12 eV/Å. Atoms tagged 0 stayed where the potentials put them, and those tagged 2 moved as one body. The undoped stacks' and crystalline oxides' values were calculated beforehand in the DFT code, with the same PAW files. A threshold shift is the vacuum step of a blank, which is the same stack with a layer of HfO₂, less this stack's.", "check_against_measurements": "This method missed its check: for six elements, differences between mean shifts were 0.32 V off, where 0.25 was allowed and predicting no change gives 0.44. That supports a large change's direction, and not its size. The other quantities are unchecked. No measured shift was compared for Lu. Measured with Sr alone, in other stacks: the most negative of five caps of unknown dose (Kirsch et al., Applied Physics Letters, 2008), whose shifts were 0.25 to 0.6 V in size (Sivasubramani et al., VLSI Symposium 2007).", "limits": "There is no silicon channel, gate metal or fixed charge, and the layer was put at the interface by hand. The potentials have no explicit long-range electrostatics. PET-MAD's energies favour large dipoles more than r²SCAN's do, so it probably exaggerates differences between layers. The slab's free faces can set its gap. The melt's height is fixed by an assumed volume for each oxide, which the added thickness mostly repeats.", "note": "This is one small glass. Its step scatters from glass to glass by 0.6 to 1.2 V, depending on the layer, so only the mean of many is a prediction. A state's shares are as the DFT code divides it among the atoms, and another division would give other shares.", "zero_of_the_shifts": "The blank only adds HfO₂ to HfO₂, which should shift nothing, yet its vacuum step lies 0.26 ± 0.05 V from that of the stack with no layer, for an unknown cause. So the zero of these shifts is unsure by about that much, and those from the blank were mostly more negative than the measured ones.", "threshold_shift_of_all_cells_V": {"mean": -0.801, "standard_error": 0.08, "cells": 128, "mean_from_the_stack_with_no_layer": -0.537}, "r2SCAN": {"vacuum_step_hafnia_less_silica_eV": -0.44, "slab_gap_eV": 4.022, "highest_filled_state_shares": {"O": 0.89, "Si": 0.0, "Hf": 0.02, "Sr": 0.02, "Lu": 0.07}, "lowest_empty_state_shares": {"O": 0.65, "Si": 0.12, "Hf": 0.04, "Sr": 0.14, "Lu": 0.05}, "threshold_shift_V": -0.476, "largest_force_left_eV_per_angstrom": 0.079, "dopants": {"Lu": {"effective_coordination_number": 5.37, "oxygen_bond_angstrom": 2.219, "share_of_its_oxygens_on_Si": 0.42, "share_of_its_oxygens_on_Hf": 0.68}, "Sr": {"effective_coordination_number": 5.63, "oxygen_bond_angstrom": 2.586, "share_of_its_oxygens_on_Si": 0.45, "share_of_its_oxygens_on_Hf": 0.6}}, "Si_O_Si_bridges": 43, "oxygens_on_one_Si": 10, "O_O_bonds": 0}, "structure_from_the_learned_potentials": {"cell_angstrom": [10.5, 10.5, 30.0], "elements": "O O O O O O O O O O Si O O Si O Si O Si Si Si O O Si O Si Si O O O O O O O O O Si Si Si Si O O O O Si Si Si Si O O O O O O Si O Si Si Si O Si Si O O O Si O O O O O O O O O Hf O O Hf O O O O Hf Hf O Hf Hf O O O O O O O Hf Hf Hf O O O Hf O O O O Hf O O O O O Hf Hf O O O O Hf O O O Hf Hf O O Hf Hf O O O Hf O Hf O O Hf Hf O Hf O Hf O O O Sr O Lu Lu Sr O O Lu Sr O O O O O Sr O O Lu", "tags": "111111010110011001101100110001111110100000001100101011010100010101000000212212122222111121121111122112211112221212222211212122112222211111212211111111111111111111", "positions_angstrom": [[1.674, 4.731, 11.86], [2.757, 5.378, 15.154], [9.718, 10.25, 11.291], [1.569, 0.431, 10.256], [9.826, 4.026, 11.007], [9.892, 0.143, 13.895], [4.453, 9.65, 7.193], [0.849, 3.569, 16.385], [8.537, 1.467, 6.745], [9.143, 6.494, 11.466], [4.097, 5.071, 14.302], [7.376, 3.233, 5.432], [0.946, 4.693, 7.434], [3.2, 4.378, 11.446], [5.71, 0.019, 10.984], [6.876, 3.673, 9.355], [5.668, 2.308, 6.957], [5.953, 10.434, 12.605], [1.873, 2.019, 10.585], [7.638, 4.477, 6.473], [7.462, 4.753, 10.383], [6.962, 2.121, 9.869], [7.037, 1.801, 6.217], [3.736, 7.984, 9.252], [1.674, 2.246, 16.001], [0.019, 10.328, 9.92], [4.227, 7.091, 6.846], [0.634, 2.072, 7.025], [2.06, 8.692, 7.327], [8.62, 8.562, 12.879], [4.905, 3.94, 15.184], [3.634, 5.446, 10.285], [7.511, 0.36, 12.832], [0.9, 2.217, 11.883], [9.469, 6.433, 14.206], [10.15, 5.696, 7.457], [8.683, 6.976, 12.948], [1.544, 3.213, 7.763], [5.978, 0.838, 9.604], [6.539, 0.26, 5.84], [0.088, 8.867, 9.159], [5.784, 6.479, 8.822], [7.687, 3.846, 7.971], [4.573, 2.698, 8.083], [5.699, 7.278, 12.867], [4.582, 6.73, 9.915], [0.469, 8.68, 7.577], [9.09, 5.178, 6.332], [5.221, 7.139, 11.342], [5.279, 3.87, 8.997], [5.745, 8.873, 13.172], [10.352, 9.984, 6.801], [3.266, 2.759, 11.065], [8.966, 10.122, 12.737], [9.738, 0.863, 8.932], [0.389, 3.761, 12.204], [5.798, 6.813, 7.215], [9.014, 5.284, 10.42], [4.536, 1.378, 9.039], [9.944, 0.983, 7.331], [3.575, 8.362, 7.663], [7.105, 6.512, 13.159], [6.461, 5.6, 6.386], [10.413, 3.922, 13.682], [6.073, 9.755, 7.056], [4.971, 0.824, 13.481], [9.519, 5.755, 8.951], [6.605, 8.215, 6.904], [3.15, 3.108, 7.422], [6.627, 10.364, 8.472], [1.504, 2.949, 9.351], [10.481, 7.232, 7.06], [4.671, 1.477, 22.751], [4.976, 8.044, 19.168], [1.169, 8.198, 24.141], [1.166, 9.452, 22.557], [8.438, 2.653, 19.045], [6.417, 5.613, 23.04], [4.624, 0.457, 18.952], [1.171, 6.726, 22.753], [6.417, 4.238, 24.51], [8.165, 9.454, 22.558], [9.918, 5.615, 23.04], [4.67, 2.946, 24.142], [6.43, 5.4, 20.869], [1.359, 4.298, 20.314], [9.685, 3.739, 17.726], [2.002, 5.306, 18.59], [8.168, 6.729, 22.75], [8.64, 3.084, 16.314], [7.867, 0.006, 18.599], [1.171, 4.2, 22.561], [7.928, 5.126, 18.593], [6.432, 10.376, 20.852], [1.647, 9.575, 16.9], [1.103, 9.643, 20.421], [2.9, 1.725, 19.108], [2.92, 1.798, 24.568], [2.918, 4.239, 24.519], [2.736, 8.356, 20.525], [4.755, 4.044, 20.472], [9.914, 1.8, 24.568], [2.92, 7.05, 24.568], [4.622, 5.503, 19.081], [6.176, 1.363, 16.754], [6.44, 6.573, 18.641], [2.968, 3.003, 20.66], [6.418, 9.49, 24.516], [8.169, 1.482, 22.742], [4.668, 6.728, 22.749], [2.91, 0.352, 20.901], [9.916, 0.364, 23.041], [3.124, 6.901, 19.242], [6.417, 7.047, 24.567], [9.918, 7.05, 24.566], [4.674, 9.453, 22.555], [4.665, 4.201, 22.559], [2.918, 0.364, 23.04], [7.77, 7.762, 19.656], [9.932, 4.895, 20.683], [1.167, 1.476, 22.757], [4.552, 9.588, 20.412], [4.67, 8.198, 24.14], [9.926, 0.181, 20.96], [2.919, 9.491, 24.509], [8.168, 2.948, 24.137], [6.492, 1.482, 18.718], [1.71, 0.034, 18.667], [8.168, 4.206, 22.555], [6.423, 1.797, 24.565], [8.167, 8.198, 24.141], [9.917, 4.241, 24.512], [6.421, 0.361, 23.04], [2.909, 5.573, 20.968], [9.891, 5.624, 16.918], [8.001, 4.1, 20.398], [8.302, 9.538, 20.283], [7.358, 7.478, 17.04], [1.168, 2.949, 24.145], [6.358, 2.792, 20.486], [2.919, 5.611, 23.045], [9.913, 9.491, 24.513], [2.971, 2.219, 17.031], [2.667, 7.926, 17.547], [1.731, 0.34, 13.548], [4.598, 3.01, 18.649], [4.537, 1.66, 15.371], [3.816, 4.533, 17.228], [8.789, 0.587, 16.097], [5.334, 5.992, 16.863], [2.475, 2.281, 14.6], [0.561, 5.303, 15.123], [7.42, 5.233, 15.645], [0.773, 0.921, 16.164], [10.258, 8.503, 19.566], [10.37, 8.822, 16.592], [4.106, 4.544, 12.762], [3.121, 10.011, 15.575], [4.853, 8.278, 16.204], [0.955, 2.815, 19.019], [4.771, 6.607, 14.049], [9.337, 7.471, 17.843]]}, "structure_after_r2SCAN": {"cell_angstrom": [10.5, 10.5, 30.0], "elements": "O O O O O O O O O O Si O O Si O Si O Si Si Si O O Si O Si Si O O O O O O O O O Si Si Si Si O O O O Si Si Si Si O O O O O O Si O Si Si Si O Si Si O O O Si O O O O O O O O O Hf O O Hf O O O O Hf Hf O Hf Hf O O O O O O O Hf Hf Hf O O O Hf O O O O Hf O O O O O Hf Hf O O O O Hf O O O Hf Hf O O Hf Hf O O O Hf O Hf O O Hf Hf O Hf O Hf O O O Sr O Lu Lu Sr O O Lu Sr O O O O O Sr O O Lu", "tags": "111111010110011001101100110001111110100000001100101011010100010101000000212212122222111121121111122112211112221212222211212122112222211111212211111111111111111111", "positions_angstrom": [[1.719, 4.783, 11.855], [2.855, 5.599, 15.091], [9.805, 10.287, 11.294], [1.606, 0.467, 10.219], [9.843, 4.114, 11.066], [9.968, 0.302, 13.883], [4.453, 9.65, 7.193], [1.043, 3.87, 16.385], [8.537, 1.467, 6.745], [9.108, 6.611, 11.389], [4.189, 5.258, 14.25], [7.376, 3.233, 5.432], [0.946, 4.693, 7.434], [3.246, 4.418, 11.462], [5.719, 0.058, 10.993], [6.876, 3.673, 9.355], [5.668, 2.308, 6.957], [6.045, 10.583, 12.601], [1.902, 2.048, 10.59], [7.638, 4.477, 6.473], [7.472, 4.751, 10.381], [6.968, 2.12, 9.846], [7.037, 1.801, 6.217], [3.736, 7.984, 9.252], [1.889, 2.58, 15.956], [0.062, 10.345, 9.911], [4.227, 7.091, 6.846], [0.634, 2.072, 7.025], [2.06, 8.692, 7.327], [8.69, 8.687, 12.897], [5.067, 4.24, 15.174], [3.682, 5.489, 10.305], [7.609, 0.49, 12.738], [0.923, 2.272, 11.874], [9.542, 6.52, 14.1], [10.15, 5.696, 7.457], [8.72, 7.101, 12.89], [1.544, 3.213, 7.763], [5.978, 0.838, 9.604], [6.539, 0.26, 5.84], [0.088, 8.867, 9.159], [5.784, 6.479, 8.822], [7.687, 3.846, 7.971], [4.573, 2.698, 8.083], [5.758, 7.446, 12.825], [4.612, 6.77, 9.928], [0.469, 8.68, 7.577], [9.09, 5.178, 6.332], [5.282, 7.284, 11.302], [5.279, 3.87, 8.997], [5.819, 9.031, 13.18], [10.352, 9.984, 6.801], [3.292, 2.801, 11.067], [9.053, 10.24, 12.738], [9.738, 0.863, 8.932], [0.436, 3.82, 12.228], [5.798, 6.813, 7.215], [9.007, 5.327, 10.431], [4.536, 1.378, 9.039], [9.944, 0.983, 7.331], [3.575, 8.362, 7.663], [7.145, 6.664, 13.13], [6.461, 5.6, 6.386], [10.518, 3.978, 13.723], [6.073, 9.755, 7.056], [5.132, 1.026, 13.484], [9.519, 5.755, 8.951], [6.605, 8.215, 6.904], [3.15, 3.108, 7.422], [6.627, 10.364, 8.472], [1.504, 2.949, 9.351], [10.481, 7.232, 7.06], [4.907, 2.019, 22.692], [5.22, 8.494, 19.155], [1.405, 8.74, 24.081], [1.402, 9.994, 22.498], [8.679, 3.076, 19.077], [6.654, 6.155, 22.981], [4.845, 0.899, 18.91], [1.407, 7.268, 22.694], [6.653, 4.781, 24.451], [8.401, 9.996, 22.498], [10.154, 6.157, 22.981], [4.906, 3.488, 24.083], [6.661, 5.891, 20.82], [1.597, 4.77, 20.269], [9.911, 4.115, 17.742], [2.263, 5.741, 18.542], [8.404, 7.271, 22.691], [8.863, 3.438, 16.341], [8.133, 0.446, 18.538], [1.408, 4.742, 22.501], [8.1, 5.532, 18.528], [6.68, 10.889, 20.754], [1.89, 9.957, 16.902], [1.329, 10.105, 20.372], [3.12, 2.183, 19.097], [3.156, 2.341, 24.509], [3.154, 4.782, 24.46], [2.976, 8.844, 20.465], [4.985, 4.52, 20.428], [10.15, 2.342, 24.508], [3.156, 7.592, 24.509], [4.862, 5.959, 19.03], [6.38, 1.761, 16.752], [6.667, 7.034, 18.599], [3.202, 3.491, 20.641], [6.654, 10.032, 24.457], [8.405, 2.024, 22.683], [4.905, 7.27, 22.69], [3.136, 0.844, 20.847], [10.152, 0.906, 22.982], [3.383, 7.359, 19.213], [6.653, 7.59, 24.508], [10.154, 7.592, 24.507], [4.911, 9.995, 22.496], [4.902, 4.743, 22.5], [3.154, 0.906, 22.981], [8.022, 8.212, 19.599], [10.161, 5.368, 20.578], [1.404, 2.019, 22.698], [4.78, 10.057, 20.365], [4.906, 8.74, 24.081], [10.162, 0.657, 20.894], [3.155, 10.033, 24.45], [8.404, 3.49, 24.077], [6.725, 1.894, 18.726], [1.933, 0.48, 18.62], [8.405, 4.748, 22.495], [6.659, 2.339, 24.506], [8.404, 8.74, 24.082], [10.153, 4.784, 24.453], [6.657, 0.903, 22.981], [3.13, 6.08, 20.916], [10.105, 5.982, 16.877], [8.222, 4.572, 20.355], [8.551, 9.995, 20.23], [7.589, 7.9, 16.987], [1.404, 3.492, 24.086], [6.57, 3.267, 20.44], [3.155, 6.154, 22.986], [10.15, 10.033, 24.454], [3.178, 2.565, 16.987], [2.936, 8.33, 17.494], [1.822, 0.578, 13.643], [4.787, 3.458, 18.62], [4.718, 1.935, 15.367], [4.001, 4.945, 17.202], [8.985, 0.952, 16.088], [5.535, 6.392, 16.793], [2.664, 2.597, 14.54], [0.671, 5.5, 15.056], [7.583, 5.512, 15.687], [0.985, 1.248, 16.069], [10.512, 8.931, 19.526], [10.636, 9.173, 16.559], [4.179, 4.639, 12.746], [3.362, 10.397, 15.572], [5.079, 8.616, 16.07], [1.189, 3.258, 19.011], [4.781, 6.803, 13.954], [9.569, 7.85, 17.806]]}, "run_times": ["melt and quench of 2 cells with the learned potential PET-MAD, 64 runs (162 atoms): 1,963 to 6,374 s each on 4 vCPUs (AMD EPYC, Intel Xeon).", "r²SCAN relaxation, 128 runs (162 atoms): 132 to 959 s each on 16 vCPUs (AMD EPYC, Intel Xeon).", "HSE06 single point, 4 runs (162 atoms): 443 to 1,154 s each on 16 vCPUs (AMD EPYC, Intel Xeon)."]}